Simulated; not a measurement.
{"material": "amorphous Si₅₈Al₄₂ oxynitride with 18% N", "nominal_atomic_percent": {"Al": 15.9, "N": 11.19, "O": 50.97, "Si": 21.95}, "how_its_cells_were_made": "The learned potential PET-MAD-S 1.6 cooled 6 melts of about 99 atoms (starting temperature 4000 to 4300 K) at 88 to 95 K/ps, with its pressure corrected to DFT's, to 45% of their starting temperature, and then to 300 K in a few ps. VASP, in r²SCAN+rVV10 without spin, then relaxed each glass's atoms and volume at 0 K. Springs kept the hot anions from pairing. So fast a quench leaves more disorder than a real glass has, and the composition may really crystallise or unmix.", "cell": "Number 2 of 6. One cell's values scatter about the glass's.", "atoms_in_the_cell": {"Al": 17, "N": 11, "O": 51, "Si": 21}, "structure": {"method": "A learned potential's quench, last relaxed in r²SCAN+rVV10 by our DFT code.", "cubic_cell_side_angstrom": 10.721, "positions_angstrom": {"Al": [[8.34, 6.92, 2.38], [3.8, 8.15, 4.52], [10.06, 4.92, 3.97], [10.17, 6.83, 6.58], [4.72, 1.54, 7.47], [9.95, 8.14, 4.07], [8.43, 9.12, 8.17], [7.49, 3.86, 3.7], [5.17, 4.3, 1.19], [1.15, 2.16, 3.98], [6.49, 8.43, 0.31], [6.1, 3.56, 6.56], [10.59, 3.34, 8.05], [1.77, 4.57, 2.01], [4.73, 6.41, 9.35], [7.55, 0.27, 9.87], [6.47, 1.1, 5.17]], "N": [[8.13, 8.2, 3.71], [1.79, 0.99, 2.55], [6.21, 9.33, 1.86], [2.14, 2.33, 5.56], [6.42, 2.11, 7.66], [7.39, 6.92, 0.83], [8.92, 2.92, 7.55], [8.01, 2.49, 2.59], [7.23, 5.0, 6.55], [3.57, 9.58, 3.31], [3.04, 1.21, 8.08]], "O": [[6.36, 2.89, 4.89], [0.83, 9.43, 3.9], [10.19, 8.95, 8.56], [10.05, 5.04, 6.92], [1.54, 10.53, 6.26], [2.26, 4.93, 6.68], [10.24, 1.6, 4.09], [2.19, 8.62, 9.11], [4.34, 3.31, 6.82], [0.83, 6.81, 7.92], [5.13, 8.45, 5.55], [4.7, 0.88, 1.92], [8.03, 0.89, 5.85], [1.32, 1.07, 10.41], [2.37, 8.09, 5.53], [5.88, 4.67, 2.87], [0.34, 7.4, 10.51], [10.31, 6.46, 4.77], [7.91, 5.64, 9.11], [6.25, 10.61, 3.87], [5.12, 0.32, 6.18], [8.6, 5.27, 2.99], [3.73, 4.33, 4.58], [8.53, 7.32, 7.32], [1.56, 6.25, 1.78], [0.98, 4.33, 8.92], [3.14, 5.9, 9.01], [8.16, 1.63, 10.68], [4.72, 8.03, 10.21], [3.78, 2.17, 10.49], [4.22, 6.73, 3.61], [3.47, 10.41, 10.32], [7.96, 4.24, 0.51], [6.94, 9.35, 7.23], [7.61, 9.2, 9.88], [1.53, 8.99, 1.53], [5.85, 0.49, 10.17], [0.85, 4.02, 3.49], [5.6, 5.28, 10.5], [5.84, 6.73, 8.08], [8.95, 3.86, 4.89], [1.41, 3.26, 1.01], [4.41, 9.36, 7.99], [5.96, 2.77, 0.82], [3.63, 4.6, 2.02], [8.48, 0.3, 8.37], [0.54, 1.81, 7.7], [10.12, 7.56, 2.28], [10.18, 1.52, 1.45], [8.66, 10.6, 2.76], [10.46, 8.55, 5.88]], "Si": [[1.03, 1.7, 1.17], [0.75, 7.56, 1.35], [7.32, 6.24, 7.7], [1.79, 1.28, 6.9], [2.78, 1.08, 9.73], [3.7, 9.11, 9.39], [5.04, 1.41, 0.44], [9.29, 1.37, 2.82], [7.44, 9.57, 3.07], [7.7, 2.72, 0.97], [7.35, 5.58, 10.6], [4.39, 5.19, 3.43], [1.99, 10.02, 2.75], [5.46, 9.45, 6.73], [8.73, 4.17, 6.48], [1.21, 9.18, 5.53], [0.67, 8.06, 9.08], [1.85, 5.45, 8.18], [3.03, 3.72, 5.91], [5.01, 10.21, 2.69], [8.01, 1.51, 7.36]]}}, "density": {"method": "The volume that VASP's r²SCAN+rVV10 gave after the learned potential's quench.", "known_error": "It was 4% from the measured density (root mean square) in 45 oxide glasses and dense films.", "g_per_cm3": 2.72}, "thermal_conductivity": {"method": "Calculated by the harmonic theory of Allen and Feldman, in r²SCAN+rVV10 without spin, by our plane-wave PAW DFT code. That relaxed the cell's atoms again at its volume, to 0.003 eV/Å, and found its force constants by perturbation theory, at 500 eV and Γ. They were interpolated to 4×4×4 wavevectors, with the long-ranged forces of the Born charges. A mode's diffusivity sums its couplings to the others by the heat flux, and we gave that sum's delta function a Gaussian's standard deviation of 1.6 meV, which is four spacings of the lower half of the modes. The modes have Bose–Einstein statistics, and the structure is frozen at every temperature. Anharmonicity, the long free paths of sound waves, any electrons' heat and a film's interfaces are left out.", "known_error": "It usually reads low, and it failed its check on films. For about 55 bulk oxide glasses at room temperature, it gave a median 0.8 of the measured value, and 0.65 to 1.1 for eight in ten. About a quarter of those were measured as diffusivities, which we multiplied by our own heat capacities. For 19 oxide and nitride films the median was 0.8 too, but that range was 0.5 to 1.6, and it predicted the changes between one laboratory's films no better than assuming none. In–Zn and In–Ga–Zn oxides read 0.45 to 0.75, and no oxide of Hf or Zr could be checked. Other temperatures are nearly unchecked, and the cold values can be much lower still, as Si₃N₄'s was at 100 K.", "at_300_k_w_per_m_k": 1.12, "along_x_y_and_z_at_300_k_w_per_m_k": [1.17, 1.22, 0.975], "by_temperature_w_per_m_k": {"100 K": 0.477, "150 K": 0.72, "200 K": 0.898, "250 K": 1.03, "300 K": 1.12, "400 K": 1.25, "500 K": 1.33, "600 K": 1.38}}, "dielectric_response": {"method": "Perturbation theory in r²SCAN+rVV10 by our DFT code, on a shifted 2×2×2 mesh, with the ions' part from the harmonic modes at Γ. One soft mode can dominate that part in a cell.", "known_error": "These weren't themselves checked against measurements. In 356 oxide cells both constants were a median 2% above those of a method in VASP, whose static constant erred by about 25% against measured oxides. That one was 1.6 to 1.8 times too high for five of nine films with much La or Zr, and only 0.4 to 0.6 of the four highest measured constants, those of Nb₂O₅, SrTa₂O₆, LaLuO₃ and a bismuth borate.", "electronic_dielectric_constant": 2.71, "static_dielectric_constant": 5.91, "mean_born_charges_e": {"Al": 2.72, "N": -2.06, "O": -1.77, "Si": 3.17}}, "run_times": ["r²SCAN+rVV10 relaxation, perturbation theory with a field and Allen–Feldman sums in our DFT code (100 atoms): 398 s on 16 vCPUs (AMD EPYC)."]}